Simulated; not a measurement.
{"formula": "NaCa2SbBr8", "space_group": "P2/m", "property": "band gap", "method": {"name": "HSE06, without phonons or spin–orbit coupling, but for the values that name the coupling", "program": "dft", "known_error": "In our tests on 31 oxides and halides of Zn, Cd, Ga, In, Ge, Sn or Sb, HSE06's gap was nearly always narrower than the measured one, by 0.55 eV on average."}, "notes": ["The change that spin–orbit coupling makes to the gap is from HSE06 made self-consistent with it.", "Coordinates of k are in the reciprocal axes of the conventional cell."], "structure": {"cell": {"a": 6.457, "b": 8.582, "c": 6.865, "beta": 90.24}, "sites": [["Na", "1a", 0, 0, 0], ["Ca", "2l", 0.5, 0.2424, 0.5], ["Sb", "1b", 0, 0.5, 0], ["Br", "2m", 0.2574, 0, 0.3414], ["Br", "2n", 0.2482, 0.5, 0.3449], ["Br", "4o", 0.2447, 0.2612, 0.8468]], "relaxed_in": "r²SCAN+rVV10", "starting_structure": "a calculated one from the Alexandria database"}, "values": {"band_gap_eV": 3.16, "gap_type": "direct", "valence_top_at": "zone-boundary point k = (0.5, 0.5, 0)", "conduction_bottom_at": "zone-boundary point k = (0.5, 0.5, 0)", "least_direct_gap_eV": 3.16, "band_gap_with_spin_orbit_eV": 3.05, "least_direct_gap_with_spin_orbit_eV": 3.05}, "ground_state": {"method": "r²SCAN+rVV10", "program": "dft", "energy_above_hull_meV_per_atom": 34, "band_gap_eV": 2.68, "band_gap_with_spin_orbit_eV": 2.59, "magnetic_order": "none"}, "run_times": {"this_property": ["HSE06 single point with band energies, 2 runs (12 atoms): 5 s (12 k-points, bands at 1 k-point) and 11 s (36 k-points, bands at 7 k-points) on 16 vCPUs (AMD EPYC).", "HSE06+SOC single point with band energies (12 atoms, 12 k-points, bands at 1 k-point): 1.7 min on 16 vCPUs (Intel Xeon).", "Together these used 31 vCPU-minutes."]}}